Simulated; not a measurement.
{"formula": "SiP2", "space_group": "Pnma", "property": "lattice thermal conductivity", "of": {"temperature_K": 600}, "method": {"name": "the phonons' Boltzmann equation with three-phonon, four-phonon and isotope scattering, and wave-like tunnelling between branches, on forces from r²SCAN+rVV10", "program": "The DFT code, phono3py 4.13 and FourPhonon 1.3, with our own scripts for the force constants", "known_error": "In our test of r²SCAN+rVV10 near 300 K on 14 crystals of layers or chains, and none of molecules, it was typically a factor of 1.4 from the measured value, and mostly too high."}, "notes": ["The conductivity is a mean over directions, for the perfect lattice as it is at 0 K, whether or not that survives to this temperature.", "The force constants were fitted to the forces in 58 randomly displaced supercells, with Born charges found by perturbation theory with r²SCAN.", "Across weak bonds the value is the least sure: in three layered crystals, other random supercells moved it by 11 to 24%, and the ratio of the best direction to the worst by up to 37%.", "The strongest bonds set the cubic forces' share, which says little of a loosely held atom.", "The carriers' medians are weighted by the heat that each mode carries, and that of the free path needn't be the product of the other two. These medians follow whichever modes still carry the heat, so more scattering can raise them.", "The carriers' speed along a direction is only its part that way, and the figures that name no direction are of the mean.", "Branches are counted from the lowest at each wavevector.", "The phonons' mesh has 255 wavevectors, and a listed mode's share of the heat is that of all its equivalent wavevectors together. The modes nearest Γ also stand for the longer waves that the mesh misses, so their shares, and those of the lowest frequencies, depend on the mesh.", "Tunnelling between branches is in the conductivity, and is left out of the shares of the heat and of the medians.", "The grains' walls are taken to scatter every phonon. The values by axis within one grain include tunnelling.", "An element's sites are numbered in the order in which the structure lists them.", "Wavevectors q are in the reciprocal axes of the conventional cell.", "The remaining notes are on the crystal's structure and ground state.", "The gap in r²SCAN+rVV10 is typically 20 to 30% too narrow, by our tests."], "values": {"conductivity_W_per_m_K": 17, "conductivity_by_axis_W_per_m_K": {"a": 7.3, "b": 42, "c": 1.7}, "isotopically_pure_conductivity_W_per_m_K": 17, "conductivity_in_100_nm_grains_W_per_m_K": 9.6, "conductivity_by_axis_within_one_100_nm_grain_W_per_m_K": {"a": 4.1, "b": 24, "c": 0.81}, "frequency_below_which_heat_is_carried_in_100_nm_grains_cm-1": {"50%": 104, "90%": 202}, "percent_of_heat_by_the_lowest_three_branches_in_100_nm_grains": 27, "lattice_thermal_diffusivity_mm2_per_s": 8.9, "isochoric_heat_capacity_MJ_per_m3_K": 1.9, "heat_carriers": {"median_free_path_nm": 63, "median_speed_km_per_s": 3.3, "median_lifetime_ps": 17, "percent_of_heat_capacity_that_carries_half_the_heat": 2.5}, "heat_carriers_along_the_best_direction": {"median_speed_km_per_s": 3.3, "median_lifetime_ps": 16, "percent_of_heat_capacity_that_carries_half_the_heat": 2.2}, "heat_carriers_along_the_worst_direction": {"median_speed_km_per_s": 1.6, "median_lifetime_ps": 32, "percent_of_heat_capacity_that_carries_half_the_heat": 0.13}, "frequency_below_which_heat_is_carried_cm-1": {"50%": 83, "90%": 191}, "percent_of_heat_by_frequency_cm-1": {"0 to 25": 3, "25 to 50": 13, "50 to 75": 26, "75 to 100": 18, "100 to 125": 12, "125 to 150": 7, "150 to 175": 6, "175 to 200": 7, "200 to 225": 4, "over 225": 3}, "percent_of_heat_by_branch": {"1": 11, "2": 13, "3": 8, "4": 6, "5": 16, "6": 5, "7 to 72": 40}, "modes_that_carry_the_most_heat": [{"branch": 5, "at": "q = (0, 1/17, 1/3)", "equivalent_wavevectors": 4, "frequency_cm-1": 51, "speed_km_per_s": 7.5, "lifetime_ps": 64, "percent_of_heat": 5.6}, {"branch": 5, "at": "q = (1/5, 1/17, 1/3)", "equivalent_wavevectors": 8, "frequency_cm-1": 62, "speed_km_per_s": 6.6, "lifetime_ps": 30, "percent_of_heat": 3.4}, {"branch": 5, "at": "q = (1/5, 1/17, 0)", "equivalent_wavevectors": 4, "frequency_cm-1": 59, "speed_km_per_s": 7.0, "lifetime_ps": 48, "percent_of_heat": 3.1}, {"branch": 2, "at": "q = (0, 1/17, 0)", "equivalent_wavevectors": 2, "frequency_cm-1": 24, "speed_km_per_s": 4.4, "lifetime_ps": 120, "percent_of_heat": 1.4}, {"branch": 3, "at": "q = (0, 1/17, 0)", "equivalent_wavevectors": 2, "frequency_cm-1": 48, "speed_km_per_s": 6.7, "lifetime_ps": 49, "percent_of_heat": 1.4}, {"branch": 2, "at": "q = (1/5, 0, 0)", "equivalent_wavevectors": 2, "frequency_cm-1": 28, "speed_km_per_s": 4.2, "lifetime_ps": 87, "percent_of_heat": 1.2}, {"branch": 2, "at": "q = (1/5, 1/17, 0)", "equivalent_wavevectors": 4, "frequency_cm-1": 32, "speed_km_per_s": 3.6, "lifetime_ps": 67, "percent_of_heat": 1.1}, {"branch": 2, "at": "q = (1/5, 0, 1/3)", "equivalent_wavevectors": 4, "frequency_cm-1": 32, "speed_km_per_s": 3.7, "lifetime_ps": 52, "percent_of_heat": 1.1}], "heat_capacity_weighted_anharmonic_linewidth_percent_of_frequency": 0.92, "cubic_forces_at_classical_thermal_displacements_percent_of_harmonic": 19, "four_phonon_percent_of_heat_carrying_phonons_scattering": 13, "tunnelling_percent_of_conductivity": 1}, "structure": {"cell": {"a": 10.166, "b": 3.435, "c": 14.132}, "sites": [["Si", "4c", 0.1234, 0.25, 0.1557], ["Si", "4c", 0.1603, 0.25, 0.7692], ["P", "4c", 0.0062, 0.25, 0.884], ["P", "4c", 0.0903, 0.25, 0.6125], ["P", "4c", 0.2051, 0.25, 0.3041], ["P", "4c", 0.2935, 0.25, 0.0514]], "relaxed_in": "r²SCAN+rVV10", "starting_structure": "a calculated one from the Materials Cloud three-dimensional crystals database, as copied in the data set Massive Atomic Diversity"}, "ground_state": {"method": "r²SCAN+rVV10", "program": "dft", "energy_above_hull_meV_per_atom": 18, "magnetic_order": "none"}, "notes_on_the_results": {"notes": ["The conductivity would be 21% higher without four-phonon scattering, and 11% lower in the relaxation-time approximation.", "Our own correction for the longest sound waves, which phono3py's mesh samples poorly, gives 9% of the conductivity.", "By the fitted force constants, the lowest optical mode at Γ is 33 cm⁻¹, moving the atoms mostly along b, with 69% of its kinetic energy on P (18% on P2 and 18% on P4) and 31% on Si (16% on Si2 and 15% on Si1); and the lowest mode of the waves that double the cell, at q = (0, 0, 1/2), is 22 cm⁻¹, moving the atoms mostly along b, with 69% of its kinetic energy on P (18% on P2 and 17% on P4) and 31% on Si (16% on Si2 and 15% on Si1). Under 40 cm⁻¹ the fit can be off by tens of cm⁻¹, and can hide a weak instability. A mode can be low because its atoms are heavy, so these shares needn't show which atom is held most loosely.", "A separate calculation of its harmonic spectrum, by frozen waves, found no imaginary mode at its own wavevectors.", "The remaining notes are on the crystal's structure and ground state.", "The crystal lies 18 meV per atom above another structure of this formula, a measured one (COD 8104412) in space group Pa-3, whose strongest bonds, judged by their lengths, form a three-dimensional network."]}, "run_times": {"this_property": ["Drawing of randomly displaced supercells: 2 s on 4 vCPUs (Intel Xeon).", "r²SCAN+rVV10 single point, 62 runs: from 9 s (72 atoms, 5 k-points) to 84 s (120 atoms, 12 k-points) on 16 vCPUs, summing to 20 min.", "r²SCAN DFPT permittivity and Born charges with their ground state (24 atoms, 32 k-points, further k-points of its own for the field's response): 90 s on 16 vCPUs (AMD EPYC).", "phono3py and FourPhonon, phonon Boltzmann transport with three-phonon scattering and randomly sampled four-phonon processes, after a fit of force constants to given forces (24 atoms, 255 three-phonon q-points): 4.4 min on 16 vCPUs (AMD EPYC).", "Together these used 6.9 vCPU-hours."]}}